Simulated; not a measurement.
{"film": "amorphous Ga–Zn oxide (Ga:Zn = 1:2)", "defect": "one H in an oxygen vacancy", "method": "Plane-wave PAW DFT in VASP 6.6.1, with the potentials In_d, Ga_d_GW, Zn, O and H, at 450 eV, in a periodic amorphous cell of about 72 metal atoms, made self-consistent at the one k-point (¼, ¼, ¼). Each run begins with a rough one in PBEsol, which in a charged cell gives a BRMIX warning, as it starts from neutral atoms. Every run is a single point at a structure that r²SCAN relaxed in our DFT code, in a cell that a learned potential had quenched. A defect's structure is a minimum from a search about one site. It needn't be the lowest there, nor its charge the stable one. The cell has one defect for about 100 O, and a uniform background cancels any charge. Its O are matched to the perfect film's by the least movement, which also names any vacant site, and a distance from the defect is from the nearest of that site and its H. r²SCAN and LAK are meta-GGAs, and HSE06 is a screened hybrid. A quadrupole coupling, as NMR sees it, is C_Q = eQV_zz/h, where V_zz is the largest principal value in size of the electric field gradient at the nucleus, with the atoms at rest and no spin. η is that tensor's asymmetry, from 0 to 1, and near 1 the sign of C_Q means little. Q is 2.85783 for ²H, −25.58 for ¹⁷O, 772 for ¹¹⁵In, 107 for ⁷¹Ga and 122 for ⁶⁷Zn, in mb (Pyykkö, Mol. Phys. 116, 1328, 2018), the last good to 8%. The cores are frozen, so their polarisation is left out. The atoms described are any H, any hydroxyl's O, the nearest metal to any H on metal and, where electrons are trapped, the nearby metal or pair of metals whose spheres gain most s electrons in r²SCAN. Beside an H, those must also match the metals that hold the electrons in our DFT code. If that leaves no O or no metal, the most changed one is added, which is that within 4 Å whose 1s level the defect moves most, up or down. In, Ga and Zn count as bonded to O within 2.65, 2.35 and 2.5 Å, and to H within 2.45, 2.2 and 2.25, and H to O within 1.3.", "film's_making": "The film is modelled by 7 cubic, periodic and stoichiometric cells of 156 atoms, with no surface and no hydrogen of their own. A learned potential cooled each from a melt, at 30 K/ps from 1,900 to 700 K, at no pressure. Most compositions were cooled more slowly, but those like this one then tend to crystallise. 1 more of this film's cells was dropped for beginning to crystallise. r²SCAN relaxed the cells to zero pressure, though a cube keeps a shear stress of about 1 GPa, and aged them: it put a vacancy (neutral, and +2) or a proton at each O, or a hydride beside each metal atom, relaxed, undid that and relaxed again, and kept any form that was over 0.04 eV lower with no O–O or metal–metal bond. A wider search can still find lower ones. A sputtered or ALD film isn't made so, and its structure may differ.", "known_errors": "Against PySCF's r²SCAN with all electrons in 11 small molecules, the gradients at In, Ga and Zn were on average 10 to 12% too small with the usual potentials, and 2 to 4% with semicore ones, which free the next s and p shells. With either they were about 4% too small at O, and 3% too large at H. In four cells of amorphous InGaZnO₄, semicore potentials raised In's by 10%, Ga's by 9% and Zn's by 4%. No value here is corrected for that. In five defects' cells with the usual potentials, a cutoff of 600 eV or four k-points moved an element's in r²SCAN by under 1% on average. No larger cell was tried, and no second code has repeated a film.", "lab_check": "Against seven measured couplings of Zn, Ga and O in crystalline oxides and hydroxides, r²SCAN's median miss was 20%, which misses our bar of 15%, LAK's 20% and HSE06's 18%. r²SCAN's were 20 to 26% too small at three Ga, 43% at the one Zn, and up to 17% too large at three O. With semicore potentials, which we tried afterwards, its median miss was 18%. We found none at In or H, or in a film.", "series": "Quadrupole couplings: single H atoms in oxygen vacancies in amorphous Ga–Zn oxide (Ga:Zn = 1:2)", "cell": {"name": "cell 4, site 75", "atoms_with_no_defect": "Ga24 Zn48 O84", "side_Å": 12.56, "film's_density_g/cm³": 5.14}, "charge": "−1", "hydrogen_is": "H on metal", "metals_about_the_vacant_site_in_the_perfect_film": "Ga3", "atoms_within_4_Å_of_the_defect_or_described_below,_by_their_numbers_in_this_cell,_xyz_in_Å": "the vacant site: -2.49 1.32 -0.42; H 155: 0.00 0.00 0.00; Ga 6: -2.27 1.60 1.04; Zn 40: 1.26 0.45 0.91; Ga 3: -1.91 2.61 -1.25; Zn 51: -0.90 -1.18 1.11; O 89: -4.15 1.38 0.78; Ga 10: -4.82 0.41 -0.63; O 87: -1.30 -2.20 -0.67; O 124: 0.97 -1.05 2.25; O 142: -2.07 0.07 2.00; O 79: -1.33 1.94 -2.92; O 74: -3.46 3.59 -1.93; O 92: 1.37 2.47 0.93; O 145: 1.60 -2.62 -0.35; O 72: -4.99 1.15 -2.35; O 139: -1.62 3.01 2.15; O 114: -1.01 4.18 -0.59; O 103: 3.22 0.46 0.68; O 130: -4.52 -1.28 -1.24; Ga 20: 0.13 -3.24 -1.26; Zn 45: -2.80 -2.06 -1.80; Zn 56: -0.13 3.72 1.13; Zn 34: 1.83 -2.74 1.74; Zn 57: -2.32 0.65 -4.13; Ga 18: -5.84 1.95 1.34; Zn 35: -5.06 4.18 -0.78; Zn 58: -4.30 2.72 -3.56; O 117: -1.91 -2.85 1.92; Zn 49: 3.17 2.36 -0.07", "about_this_form": ["Its H is bonded as at charge +1, and metals nearby trap the two further electrons. Except in Ga-rich films with no In, such forms nearly always lie over their site's form at +1 in HSE06, even with the Fermi level at the conduction edge."], "nuclei": [{"nucleus": "²H of atom 155", "is": "an H on metal", "neighbours_(and_how_many_O_each_metal_has)": "Zn at 1.62 Å (3 O), Zn at 1.85 Å (4 O); nearest O at 2.64 and 2.67 Å", "C_Q_MHz": {"r²SCAN": 0.047, "LAK": 0.049, "HSE06": 0.048}, "η": {"r²SCAN": 0.61, "LAK": 0.6, "HSE06": 0.64}}, {"nucleus": "¹⁷O of atom 124", "is": "the most changed O within 4 Å", "neighbours_(and_how_many_O_each_metal_has)": "Zn at 1.90 Å (4 O), Zn at 1.96 Å (4 O), Zn at 2.03 Å (3 O), Zn at 2.20 Å (4 O)", "from_the_defect_Å": 2.67, "in_the_perfect_film": "Zn at 1.87 Å (3 O), Zn at 1.89 Å (4 O), Zn at 2.03 Å (4 O), Zn at 2.16 Å (4 O)", "moved_from_there_Å": 0.35, "in_the_perfect_film_in_r²SCAN": {"C_Q_MHz": 1.96, "η": 0.87}, "C_Q_MHz": {"r²SCAN": 1.95, "LAK": 1.89, "HSE06": 2.04}, "η": {"r²SCAN": 0.98, "LAK": 0.99, "HSE06": 0.94}}, {"nucleus": "⁶⁷Zn of atom 40", "is": "the nearest metal to an H on metal", "neighbours": "O at 1.97, 2.02 and 2.03 Å; H at 1.62 Å; nearest metal Zn at 2.72 Å", "from_the_defect_Å": 1.62, "in_the_perfect_film": "O at 1.87, 1.89 and 1.95 Å; nearest metal Zn at 2.85 Å", "moved_from_there_Å": 0.47, "in_the_perfect_film_in_r²SCAN": {"C_Q_MHz": 48.4, "η": 0.53}, "C_Q_MHz": {"r²SCAN": 29.4, "LAK": 29.7, "HSE06": 29.9}, "η": {"r²SCAN": 0.6, "LAK": 0.6, "HSE06": 0.64}}, {"nucleus": "⁷¹Ga of atom 3", "is": "a metal with a share of the trapped electrons", "neighbours": "O at 1.89, 1.93 and 1.96 Å; nearest metal Ga at 2.52 Å", "from_the_defect_Å": 1.64, "in_the_perfect_film": "O at 1.80, 1.84, 1.87 and 1.88 Å; nearest metal Zn at 3.14 Å", "moved_from_there_Å": 0.32, "s_electrons_gained_in_r²SCAN": 0.1, "in_the_perfect_film_in_r²SCAN": {"C_Q_MHz": 14.6, "η": 0.69}, "C_Q_MHz": {"r²SCAN": 21.5, "LAK": -22.7, "HSE06": -22.3}, "η": {"r²SCAN": 0.99, "LAK": 0.96, "HSE06": 0.99}}, {"nucleus": "⁷¹Ga of atom 6", "is": "a metal with a share of the trapped electrons", "neighbours": "O at 1.83, 1.91 and 1.91 Å; nearest metal Ga at 2.52 Å", "from_the_defect_Å": 1.5, "in_the_perfect_film": "O at 1.82, 1.84, 1.84 and 1.90 Å; nearest metal Ga at 2.93 Å", "moved_from_there_Å": 0.48, "s_electrons_gained_in_r²SCAN": 0.07, "in_the_perfect_film_in_r²SCAN": {"C_Q_MHz": 21.3, "η": 0.2}, "C_Q_MHz": {"r²SCAN": -25.6, "LAK": -26.7, "HSE06": -27.0}, "η": {"r²SCAN": 0.76, "LAK": 0.71, "HSE06": 0.74}}], "other_atoms_within_4_Å": {"columns": "the atom (and its neighbours), its distance from the defect in Å, C_Q in MHz in the perfect film in r²SCAN, the same here in r²SCAN, LAK and HSE06, and η here in r²SCAN", "rows": ["Zn 51 (4 O and 1 H, was 4 O) 1.85 -25.0 15.6 16.1 15.9 0.48", "O 89 (Ga3) 2.05 3.95 5.66 5.28 5.88 0.31", "Ga 10 (4 O, was 5 O) 2.51 -13.0 -20.8 -20.9 -21.8 0.53", "O 87 (Ga2Zn2, was GaZn2) 2.64 4.87 3.24 3.03 3.30 0.43", "O 142 (GaZn2, was GaZn3) 2.76 4.39 5.39 4.96 5.60 0.57", "O 79 (Ga2Zn) 2.82 5.12 5.34 4.93 5.55 0.56", "O 74 (Ga2Zn2) 2.89 -3.27 -3.27 -3.16 -3.37 0.32", "O 92 (Zn4) 2.97 2.15 -1.82 -1.70 -1.91 0.66", "O 145 (Ga2Zn) 3.09 -4.47 4.76 4.39 4.94 0.94", "O 72 (GaZn3) 3.16 -1.94 -1.71 -1.65 -1.78 0.41", "O 139 (Ga2Zn) 3.20 6.28 5.83 5.40 6.04 0.56", "O 114 (GaZn3) 3.23 -2.32 -1.98 -1.95 -2.00 0.07", "O 103 (Zn4) 3.32 1.88 -1.50 -1.47 -1.54 0.81", "O 130 (GaZn3) 3.39 3.20 3.51 3.34 3.56 0.76", "Ga 20 (4 O) 3.48 10.1 10.9 11.0 11.7 0.67", "Zn 45 (4 O) 3.66 25.0 26.2 26.7 26.7 0.80", "Zn 56 (4 O) 3.70 10.5 12.4 12.4 12.6 0.80", "Zn 34 (4 O) 3.72 16.1 20.8 21.3 21.4 0.24", "Zn 57 (4 O) 3.77 15.4 -14.0 -14.2 -14.6 0.52", "Ga 18 (4 O) 3.84 19.1 23.1 23.1 24.2 0.76", "Zn 35 (4 O) 3.86 31.8 27.7 28.2 28.2 0.62", "Zn 58 (5 O) 3.88 28.1 33.6 34.5 33.7 0.43", "O 117 (GaZn3) 3.93 -1.55 -2.41 -2.33 -2.49 0.56", "Zn 49 (4 O) 3.95 30.4 28.9 29.4 29.2 0.46"]}, "run_times": ["r²SCAN ground state, with core levels and field gradients, in VASP, 2 runs (156 atoms): 346 to 521 s each on 16 vCPUs (Intel Xeon).", "LAK ground state, with core levels and field gradients, in VASP (156 atoms): 515 s on 16 vCPUs (Intel Xeon).", "HSE06 ground state, with core levels and field gradients, in VASP (156 atoms): 2,785 s on 16 vCPUs (AMD EPYC)."]}